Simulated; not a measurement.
{"formula": "SrMn4O8", "space_group": "C2/m", "property": "effective masses", "method": {"name": "r²SCAN+U without spin–orbit coupling or phonons, as the bare bands' conductivity masses, averaged over each edge's carriers at 300 K", "program": "The DFT code and BoltzTraP2 26.3.1", "known_error": "We have no test on magnets, whose masses depend strongly on the functional and the U."}, "notes": ["A carrier's mass is the harmonic mean over directions.", "The distance to the next band is the least at one k-point, among the states within 0.1 eV of the edge.", "A density-of-states mass is that of one band with both spins which would hold as many carriers.", "The moments are held in their order, which a real crystal may have lost at 300 K. Another order, even of nearly the same energy, can halve or double a heavy mass.", "These masses can depend strongly on the U, and with the same U two codes differed by a quarter in one of our tests. Real carriers in such a crystal may hop as small polarons, which are left out.", "Coordinates of k are in the reciprocal axes of the conventional cell.", "The remaining notes are on the crystal's structure and ground state.", "In our tests on oxides, the gap in r²SCAN with a U missed measured ones by 0.5 eV on average, and was about as often too wide as too narrow.", "r²SCAN+U can choose the wrong magnetic order, or give one to a crystal that really has none."], "caution": "Some of these results are doubtful; see the notes after them.", "structure": {"cell": {"a": 10.613, "b": 5.684, "c": 7.637, "beta": 128.12}, "sites": [["Sr", "2a", 0, 0, 0], ["Mn", "4h", 0, 0.2515, 0.5], ["Mn", "4i", 0.2589, 0, 0.5158], ["O", "4i", 0.0269, 0, 0.3559], ["O", "4i", 0.4806, 0, 0.6529], ["O", "8j", 0.2309, 0.2414, 0.3192]], "relaxed_in": "r²SCAN+U (U = 1.7 eV on Mn)", "starting_structure": "a calculated one from the Alexandria database"}, "values": {"electron_mass_mₑ": 1.8, "electron_masses_by_direction_mₑ": {"along a": 0.9, "along b": 2.1, "normal to the ab plane": 11}, "electron_density_of_states_mass_mₑ": 1.6, "effective_density_of_conduction_states_at_300_K_per_cm3": 5.3e+19, "conduction_bottom_at": "zone-boundary point k = (1, 0, 0)", "distance_to_the_next_conduction_band_of_its_spin_eV": 0.12, "distance_to_the_conduction_bottom_of_the_other_spin_eV": 0.63, "hole_mass_mₑ": 1.8, "hole_masses_by_direction_mₑ": {"at 8° from a": 0.92, "along b": 2.5, "at 8° from the normal to the ab plane": 6.7}, "hole_density_of_states_mass_mₑ": 1.5, "effective_density_of_valence_states_at_300_K_per_cm3": 4.7e+19, "valence_top_at": "Γ", "distance_to_the_next_valence_band_of_its_spin_eV": 0.02, "distance_to_the_valence_top_of_the_other_spin_eV": 1.59}, "ground_state": {"method": "r²SCAN+U", "program": "dft", "energy_above_hull_meV_per_atom": 28, "magnetic_order": "ferromagnetic", "kind_of_order_is_decided_in_this_method": false}, "notes_on_the_results": {"notes": ["The gap of these bands, 1.22 eV, is well under HSE06's, 2.52, but HSE06 can overstate the gaps of such compounds, so either may be the nearer.", "The remaining notes are on the crystal's structure and ground state.", "The magnetic order is undecided, since the lowest states are too close to rank with confidence.", "The gap depends on the order: in r²SCAN+U and on the same k-points, another state, with opposed spins and no net moment, has a gap that is 0.09 eV wider."]}, "run_times": {"this_property": ["r²SCAN+U single point with band energies, 5 runs (13 atoms, 256 k-points, spin-polarised): from 20 s (bands at 86 k-points) to 34 s (bands at 262 k-points) on 16 vCPUs (AMD EPYC), summing to 2.2 min.", "BoltzTraP2, band interpolation and Boltzmann transport (13 atoms, 5 bands, 611 irreducible k-points): 11 s on 4 vCPUs (AMD EPYC).", "Together these used 36 vCPU-minutes."]}}